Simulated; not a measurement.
{"formula": "Tl2SrCeS4", "space_group": "P2/m", "property": "spin–orbit splittings at the band edges", "method": {"name": "r²SCAN with spin–orbit coupling", "program": "dft", "known_error": "In our tests on 11 semiconductors with no atom heavier than tellurium, r²SCAN's split-off energies were typically 5% under the measured ones (in Carrier and Wei, arXiv:cond-mat/0403409), while its gaps are usually too narrow, and its spin splittings have had only one test against measurement (Sakano et al., arXiv:1205.3005)."}, "notes": ["The bands, and so the gap, were made self-consistent with spin–orbit coupling, with no atom moved.", "The crystal has an inversion, which with time reversal keeps every level twofold, so no band's spins are split.", "Coordinates of k are in the reciprocal axes of the conventional cell.", "The remaining notes are on the crystal's structure and ground state.", "r²SCAN leaves the 4f electron of trivalent Ce at the Fermi level, which can make an insulator a metal. A partly filled 4f shell has several states in r²SCAN, and a calculation can end in one that is up to 0.1 eV per atom above the lowest.", "With spin–orbit coupling a gap in r²SCAN+rVV10 is usually too narrow, so it needn't be nearer the real one than the gap without."], "caution": "The crystal's structure or ground state is in some doubt; see the notes after the results.", "values": {"r²SCAN_gap_without_the_coupling_eV": 0.41, "r²SCAN_gap_with_the_coupling_eV": 0.28, "valence_top_at": "zone-boundary point k = (0, 0, 0.5)", "conduction_bottom_at": "zone-boundary point k = (0.5, 0.5, −0.5)", "valence_spin_splitting_meV": 0, "valence_spin_splitting_coefficient_α_eV_Å": 0, "conduction_spin_splitting_meV": 0, "conduction_spin_splitting_coefficient_α_eV_Å": 0}, "structure": {"cell": {"a": 7.227, "b": 4.188, "c": 7.719, "beta": 108.15}, "sites": [["Tl", "1a", 0, 0, 0], ["Tl", "1e", 0.5, 0.5, 0], ["Sr", "1f", 0, 0.5, 0.5], ["Ce", "1g", 0.5, 0, 0.5], ["S", "2m", 0.263, 0, 0.7082], ["S", "2n", 0.2841, 0.5, 0.2949]], "relaxed_in": "r²SCAN+rVV10", "starting_structure": "a calculated one from the Alexandria database"}, "ground_state": {"method": "r²SCAN+rVV10", "program": "dft", "energy_above_hull_meV_per_atom": 38, "magnetic_order": "none"}, "notes_on_the_results": {"notes": ["Without the coupling, neither edge is a threefold level that lies clear of the other bands, so no split-off energy is given.", "The remaining notes are on the crystal's structure and ground state.", "In r²SCAN+rVV10, a gap as narrow as this crystal's is often half the real one, or less.", "Its Ce comes out tetravalent, with no moment, which is doubtful in a compound without N, O, F or Cl: in our tests Ce was trivalent in all 30 such compounds that had a gap and a measured structure, though most of their formulas ask for that. So the real crystal, if it exists, may have moments on Ce, and then a narrower gap or none, whatever the method's usual error."]}, "run_times": {"this_property": ["r²SCAN single point, 2 runs (8 atoms): 10 s (48 k-points) and 17 s (168 k-points) on 4 vCPUs (Intel Xeon).", "r²SCAN single point with band energies (8 atoms, 96 k-points, bands at 182 k-points): 11 s on 16 vCPUs (Intel Xeon).", "r²SCAN single point with band energies (8 atoms, 96 k-points, bands at 33 k-points): 25 s on 4 vCPUs (Intel Xeon).", "r²SCAN+SOC single point with band energies (8 atoms, 72 k-points, with a search for the band edges over many further k-points): 17 s on 16 vCPUs (Intel Xeon).", "Together these used 11 vCPU-minutes."]}}